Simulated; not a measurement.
{"formula": "SrBeZr2N4", "space_group": "Cmcm", "property": "effective masses", "method": {"name": "r²SCAN without spin–orbit coupling or phonons, as the bare bands' conductivity masses, averaged over each edge's carriers at 300 K", "program": "The DFT code and BoltzTraP2 26.3.1", "known_error": "In our tests against HSE06 with spin–orbit coupling, r²SCAN's mean masses were 8% off for the electrons of 12 semiconductors and 13% off for the holes of nine, which were mostly too light."}, "notes": ["A carrier's mass is the harmonic mean over directions.", "The distance to the next band is the least at one k-point, among the states within 0.1 eV of the edge.", "Coordinates of k are in the reciprocal axes of the conventional cell."], "structure": {"cell": {"a": 3.268, "b": 11.053, "c": 10.869}, "sites": [["Sr", "4c", 0, 0.0984, 0.25], ["Be", "4c", 0, 0.824, 0.25], ["Zr", "8f", 0, 0.3651, 0.0548], ["N", "4a", 0, 0, 0], ["N", "4c", 0, 0.4095, 0.25], ["N", "8f", 0, 0.2562, 0.6144]], "relaxed_in": "r²SCAN", "starting_structure": "a calculated one from the Alexandria database"}, "values": {"electron_mass_mₑ": 0.38, "electron_masses_by_direction_mₑ": {"along a": 0.22, "along b": 0.48, "along c": 0.78}, "electron_density_of_states_mass_mₑ": 0.42, "effective_density_of_conduction_states_at_300_K_per_cm3": 7e+18, "conduction_bottom_at": "zone-boundary point k = (0, 1, 0)", "distance_to_the_next_conduction_band_eV": 0.57, "hole_mass_mₑ": 0.95, "hole_masses_by_direction_mₑ": {"along a": 0.72, "along c": 0.73, "along b": 2.5}, "hole_density_of_states_mass_mₑ": 1.4, "effective_density_of_valence_states_at_300_K_per_cm3": 4.3e+19, "valence_top_at": "Γ", "distance_to_the_next_valence_band_eV": 0.0}, "ground_state": {"method": "r²SCAN", "program": "dft", "energy_above_hull_meV_per_atom": 0, "magnetic_order": "none"}, "notes_on_the_results": {"notes": ["The remaining notes are on the crystal's structure and ground state.", "At its size, the gap in r²SCAN is typically 20 to 40% too narrow, by our tests, and can be under half the real one."]}, "run_times": {"this_property": ["r²SCAN single point with band energies, 6 runs (16 atoms, 180 k-points): from 11 s (bands at 68 k-points) to 25 s (bands at 320 k-points) on 16 vCPUs (Intel Xeon), summing to 92 s.", "BoltzTraP2, band interpolation and Boltzmann transport (16 atoms, 7 bands, 793 irreducible k-points): 36 s on 4 vCPUs (AMD EPYC).", "Together these used 27 vCPU-minutes."]}}